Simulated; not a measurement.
{"material": "amorphous SiO₂/largely crystalline HfO₂ with an oxide layer of 50% Ca and 50% U", "family": "dipole layers between amorphous silica and largely crystalline hafnia", "design": {"dopant": "U", "codopant": "Ca", "share": 50}, "added_cations_1e14_per_cm2": {"Ca": 3.63, "U": 3.63}, "method": "Learned potentials made this structure. NEP89 quenched the two films, and PET-MAD relaxed them, and then, with every mass set to 25 u, melted the middle of the stack at 5000 K, held it at 3200 K for 4.5 ps, cooled it to 1400 K in 9 ps and then to 100 K, and relaxed it. r²SCAN at 500 eV (PAW, Γ point, dipole correction) then relaxed it for up to 12 steps, towards 0.12 eV/Å. Atoms tagged 0 stayed where the potentials put them, and those tagged 2 moved as one body. The undoped stacks' and crystalline oxides' values were calculated beforehand in the DFT code, with the same PAW files. A threshold shift is the vacuum step of a blank, which is the same stack with a layer of HfO₂, less this stack's.", "check_against_measurements": "This method missed its check: for six elements, differences between mean shifts were 0.32 V off, where 0.25 was allowed and predicting no change gives 0.44. That supports a large change's direction, and not its size. The other quantities are unchecked. No measured shift was compared for Ca. No measured shift was compared for U.", "limits": "There is no silicon channel, gate metal or fixed charge, and the layer was put at the interface by hand. The potentials have no explicit long-range electrostatics. PET-MAD's energies favour large dipoles more than r²SCAN's do, so it probably exaggerates differences between layers. The slab's free faces can set its gap. The melt's height is fixed by an assumed volume for each oxide, which the added thickness mostly repeats.", "note": "This is one small glass. Its step scatters from glass to glass by 0.6 to 1.2 V, depending on the layer, so only the mean of many is a prediction. A state's shares are as the DFT code divides it among the atoms, and another division would give other shares.", "zero_of_the_shifts": "The blank only adds HfO₂ to HfO₂, which should shift nothing, yet its vacuum step lies 0.26 ± 0.05 V from that of the stack with no layer, for an unknown cause. So the zero of these shifts is unsure by about that much, and those from the blank were mostly more negative than the measured ones.", "threshold_shift_of_all_cells_V": {"mean": -0.321, "standard_error": 0.074, "cells": 124, "mean_from_the_stack_with_no_layer": -0.041}, "r2SCAN": {"vacuum_step_hafnia_less_silica_eV": -0.923, "slab_gap_eV": 1.373, "highest_filled_state_shares": {"Si": 0.0, "O": 0.95, "Hf": 0.04, "U": 0.0, "Ca": 0.0}, "lowest_empty_state_shares": {"Si": 0.0, "O": 0.09, "Hf": 0.0, "U": 0.9, "Ca": 0.0}, "threshold_shift_V": -0.855, "largest_force_left_eV_per_angstrom": 0.086, "dopants": {"Ca": {"effective_coordination_number": 5.84, "oxygen_bond_angstrom": 2.355, "share_of_its_oxygens_on_Si": 0.42, "share_of_its_oxygens_on_Hf": 0.47}, "U": {"effective_coordination_number": 4.35, "oxygen_bond_angstrom": 1.997, "share_of_its_oxygens_on_Si": 0.47, "share_of_its_oxygens_on_Hf": 0.26}}, "Si_O_Si_bridges": 39, "oxygens_on_one_Si": 19, "O_O_bonds": 0}, "structure_from_the_learned_potentials": {"cell_angstrom": [10.5, 10.5, 29.0], "elements": "Si O O Si O O O O O O O O O O Si O O O O Si O Si O Si O O O Si O O Si O Si Si O O O O O Si O O Si Si Si Si Si O O O O O O Si Si O O O Si Si Si Si O O O O O O Si Si O O O O O Hf O O Hf Hf O O O Hf Hf O Hf O Hf O O Hf O O O O O O O O O O Hf Hf O Hf O Hf Hf Hf O O Hf O O O O O O O O Hf O O O O O O Hf O O Hf O Hf Hf O Hf O Hf Hf Hf O O O O U O O U O O O O Ca O O O O O Ca O Ca U O O O U Ca", "tags": "011000001100101101111111010100100110011011101011111001101100001100000110122221121212221222111222221221211121111121112211121121211222111122212122111111111111111111111111", "positions_angstrom": [[5.218, 5.362, 7.773], [1.61, 6.32, 11.408], [8.615, 4.146, 9.604], [4.324, 3.213, 5.884], [1.137, 1.319, 5.7], [6.629, 0.207, 5.902], [0.399, 10.289, 7.854], [4.559, 6.758, 7.214], [2.806, 4.655, 9.528], [5.011, 1.825, 11.635], [2.836, 3.386, 5.242], [2.194, 7.564, 6.43], [0.743, 8.415, 9.901], [7.838, 1.337, 8.02], [2.119, 3.19, 9.146], [10.185, 6.083, 9.794], [4.456, 1.588, 6.013], [8.875, 9.481, 9.142], [7.822, 6.674, 9.043], [2.025, 10.483, 13.318], [5.519, 5.638, 9.323], [4.695, 9.51, 9.136], [4.12, 10.186, 10.476], [7.638, 3.128, 19.061], [0.028, 6.51, 5.282], [0.707, 9.705, 12.862], [10.154, 7.907, 7.435], [0.331, 7.128, 10.828], [5.563, 3.87, 5.008], [4.366, 4.037, 7.307], [3.673, 1.153, 10.961], [4.326, 9.26, 6.062], [7.028, 4.199, 5.71], [8.982, 5.555, 8.839], [9.95, 7.604, 12.091], [3.38, 8.829, 8.426], [7.637, 2.713, 5.918], [5.786, 8.342, 9.464], [6.903, 0.542, 13.039], [1.472, 2.885, 5.979], [4.07, 6.241, 11.408], [9.262, 8.944, 14.414], [6.437, 6.89, 9.894], [0.607, 7.782, 6.112], [2.833, 5.27, 11.04], [0.201, 0.11, 6.233], [10.421, 8.39, 13.479], [5.247, 8.071, 13.895], [2.624, 1.051, 12.212], [9.056, 2.286, 18.692], [1.66, 0.422, 17.768], [1.792, 2.91, 7.57], [9.182, 0.542, 5.921], [4.126, 9.042, 14.688], [8.254, 0.484, 9.359], [9.522, 5.233, 7.331], [6.938, 0.493, 10.335], [3.088, 2.014, 9.729], [10.381, 8.952, 8.667], [7.81, 1.194, 6.418], [5.103, 0.162, 6.454], [3.623, 8.076, 7.001], [0.773, 3.239, 10.031], [9.376, 1.338, 10.111], [5.194, 0.178, 8.062], [0.514, 9.245, 5.398], [6.644, 5.122, 7.005], [0.252, 3.848, 5.506], [9.777, 5.136, 5.744], [6.611, 1.336, 11.706], [10.337, 4.703, 12.992], [8.309, 4.967, 5.022], [0.253, 4.616, 20.329], [5.507, 8.567, 22.167], [5.508, 5.848, 21.983], [2.01, 7.103, 23.564], [2.009, 5.849, 21.983], [5.678, 0.062, 18.236], [9.152, 5.827, 19.724], [5.505, 1.847, 23.556], [5.034, 7.551, 18.908], [3.755, 0.554, 23.921], [3.491, 2.026, 19.667], [7.256, 9.685, 22.453], [0.257, 4.44, 22.47], [2.004, 3.322, 22.174], [5.774, 1.19, 16.488], [7.254, 2.995, 23.99], [9.004, 1.848, 23.559], [9.007, 3.326, 22.178], [7.508, 7.046, 19.601], [10.023, 3.802, 16.964], [6.487, 8.207, 16.756], [7.256, 8.249, 23.986], [2.0, 0.599, 21.969], [9.011, 5.854, 21.989], [9.004, 0.6, 21.97], [2.009, 8.57, 22.166], [6.56, 2.824, 17.813], [0.255, 2.994, 23.992], [5.505, 0.597, 21.969], [8.479, 4.556, 18.219], [3.757, 4.437, 22.463], [1.983, 1.865, 16.395], [0.865, 2.029, 20.057], [1.98, 3.593, 19.705], [3.758, 8.251, 23.985], [5.507, 5.8, 19.802], [4.949, 6.994, 16.902], [6.693, 4.291, 16.313], [7.198, 9.893, 20.393], [3.827, 4.708, 20.253], [5.508, 7.101, 23.565], [3.925, 2.014, 16.445], [3.773, 10.018, 20.337], [4.983, 10.291, 15.196], [7.254, 0.553, 23.926], [3.76, 5.806, 23.938], [0.272, 8.546, 16.644], [1.474, 3.471, 17.783], [8.498, 4.058, 15.617], [3.758, 9.686, 22.449], [7.218, 4.432, 20.212], [2.853, 6.177, 17.461], [7.258, 5.806, 23.943], [6.044, 2.844, 15.162], [9.008, 8.572, 22.175], [0.181, 9.961, 20.295], [8.942, 0.559, 19.844], [5.507, 3.322, 22.171], [0.265, 5.807, 23.946], [2.004, 1.847, 23.557], [7.587, 0.648, 15.815], [5.187, 0.977, 19.95], [6.918, 8.787, 18.668], [8.622, 9.816, 18.303], [0.259, 9.688, 22.451], [0.252, 0.553, 23.926], [9.01, 7.104, 23.571], [1.939, 0.411, 19.75], [7.257, 4.44, 22.468], [10.35, 2.109, 16.055], [3.755, 2.995, 23.986], [0.262, 8.25, 23.985], [3.148, 9.318, 13.462], [1.357, 7.151, 16.909], [10.459, 6.618, 18.493], [3.265, 5.832, 14.245], [5.272, 6.164, 13.119], [7.106, 1.909, 20.088], [0.488, 5.348, 16.019], [1.928, 0.692, 14.743], [3.503, 8.183, 15.931], [7.125, 9.378, 14.488], [0.925, 7.328, 14.248], [6.64, 6.766, 11.497], [5.62, 5.28, 17.855], [2.07, 3.443, 14.781], [5.817, 5.858, 15.327], [8.203, 2.167, 14.224], [7.525, 2.698, 11.824], [4.033, 2.731, 13.791], [9.526, 3.12, 11.151], [10.042, 2.145, 12.637], [5.494, 4.363, 12.927], [2.676, 4.135, 12.182], [1.456, 5.142, 13.866], [9.652, 10.469, 16.377]]}, "structure_after_r2SCAN": {"cell_angstrom": [10.5, 10.5, 29.0], "elements": "Si O O Si O O O O O O O O O O Si O O O O Si O Si O Si O O O Si O O Si O Si Si O O O O O Si O O Si Si Si Si Si O O O O O O Si Si O O O Si Si Si Si O O O O O O Si Si O O O O O Hf O O Hf Hf O O O Hf Hf O Hf O Hf O O Hf O O O O O O O O O O Hf Hf O Hf O Hf Hf Hf O O Hf O O O O O O O O Hf O O O O O O Hf O O Hf O Hf Hf O Hf O Hf Hf Hf O O O O U O O U O O O O Ca O O O O O Ca O Ca U O O O U Ca", "tags": "011000001100101101111111010100100110011011101011111001101100001100000110122221121212221222111222221221211121111121112211121121211222111122212122111111111111111111111111", "positions_angstrom": [[5.218, 5.362, 7.773], [1.625, 6.361, 11.357], [8.558, 4.143, 9.544], [4.324, 3.213, 5.884], [1.137, 1.319, 5.7], [6.629, 0.207, 5.902], [0.399, 10.289, 7.854], [4.559, 6.758, 7.214], [2.807, 4.752, 9.428], [5.068, 1.84, 11.63], [2.836, 3.386, 5.242], [2.194, 7.564, 6.43], [0.762, 8.389, 9.866], [7.838, 1.337, 8.02], [2.168, 3.249, 9.113], [10.164, 6.04, 9.797], [4.456, 1.588, 6.013], [8.893, 9.489, 9.166], [7.835, 6.71, 9.002], [2.014, 10.534, 13.188], [5.55, 5.639, 9.316], [4.686, 9.526, 9.13], [4.116, 10.237, 10.454], [7.716, 3.228, 18.857], [0.028, 6.51, 5.282], [0.761, 9.698, 12.629], [10.154, 7.907, 7.435], [0.318, 7.119, 10.783], [5.563, 3.87, 5.008], [4.366, 4.037, 7.307], [3.717, 1.22, 10.93], [4.326, 9.26, 6.062], [7.028, 4.199, 5.71], [8.958, 5.553, 8.817], [9.92, 7.597, 12.029], [3.38, 8.829, 8.426], [7.637, 2.713, 5.918], [5.786, 8.365, 9.448], [7.013, 0.564, 12.985], [1.472, 2.885, 5.979], [4.082, 6.408, 11.28], [9.365, 9.022, 14.305], [6.451, 6.921, 9.85], [0.607, 7.782, 6.112], [2.882, 5.38, 10.929], [0.201, 0.11, 6.233], [10.48, 8.434, 13.344], [5.282, 8.149, 13.746], [2.632, 1.156, 12.151], [9.154, 2.42, 18.474], [1.765, 0.486, 17.572], [1.792, 2.91, 7.57], [9.182, 0.542, 5.921], [4.182, 9.142, 14.54], [8.28, 0.498, 9.348], [9.522, 5.233, 7.331], [6.967, 0.505, 10.313], [3.184, 2.119, 9.703], [10.381, 8.952, 8.667], [7.81, 1.194, 6.418], [5.103, 0.162, 6.454], [3.623, 8.076, 7.001], [0.826, 3.278, 10.004], [9.41, 1.386, 10.068], [5.194, 0.178, 8.062], [0.514, 9.245, 5.398], [6.644, 5.122, 7.005], [0.252, 3.848, 5.506], [9.777, 5.136, 5.744], [6.669, 1.356, 11.672], [10.38, 4.742, 12.812], [8.309, 4.967, 5.022], [0.344, 4.703, 20.082], [5.612, 8.666, 21.936], [5.613, 5.947, 21.752], [2.115, 7.201, 23.334], [2.114, 5.948, 21.752], [5.777, 0.153, 18.018], [9.234, 5.911, 19.51], [5.61, 1.946, 23.325], [5.12, 7.644, 18.683], [3.86, 0.653, 23.69], [3.606, 2.128, 19.421], [7.361, 9.784, 22.222], [0.362, 4.539, 22.24], [2.109, 3.421, 21.943], [5.879, 1.284, 16.291], [7.358, 3.093, 23.76], [9.109, 1.946, 23.328], [9.112, 3.424, 21.947], [7.609, 7.145, 19.37], [10.104, 3.838, 16.836], [6.596, 8.265, 16.54], [7.361, 8.348, 23.756], [2.105, 0.698, 21.739], [9.116, 5.952, 21.758], [9.108, 0.699, 21.739], [2.114, 8.668, 21.936], [6.628, 2.913, 17.618], [0.36, 3.093, 23.761], [5.61, 0.695, 21.738], [8.514, 4.665, 17.98], [3.862, 4.536, 22.232], [2.049, 1.914, 16.217], [0.975, 2.124, 19.822], [2.091, 3.69, 19.493], [3.863, 8.35, 23.755], [5.601, 5.906, 19.595], [5.044, 7.071, 16.709], [6.854, 4.395, 16.137], [7.298, 9.993, 20.157], [3.932, 4.809, 20.024], [5.613, 7.2, 23.335], [3.991, 2.094, 16.052], [3.886, 10.112, 20.102], [5.071, 10.367, 15.03], [7.358, 0.651, 23.695], [3.865, 5.904, 23.707], [0.387, 8.596, 16.498], [1.582, 3.532, 17.56], [8.651, 4.15, 15.43], [3.863, 9.784, 22.218], [7.32, 4.527, 19.998], [2.953, 6.211, 17.242], [7.363, 5.905, 23.712], [6.211, 2.942, 14.989], [9.113, 8.671, 21.944], [0.285, 10.059, 20.068], [9.049, 0.662, 19.622], [5.612, 3.42, 21.941], [0.37, 5.905, 23.715], [2.108, 1.946, 23.327], [7.678, 0.694, 15.692], [5.287, 1.07, 19.735], [7.031, 8.891, 18.447], [8.738, 9.906, 18.091], [0.364, 9.786, 22.22], [0.357, 0.651, 23.696], [9.115, 7.203, 23.34], [2.046, 0.5, 19.554], [7.362, 4.538, 22.237], [10.41, 2.177, 15.894], [3.86, 3.094, 23.756], [0.367, 8.349, 23.754], [3.189, 9.421, 13.332], [1.458, 7.186, 16.688], [10.554, 6.649, 18.236], [3.344, 5.883, 14.157], [5.272, 6.237, 13.006], [7.224, 2.0, 19.877], [0.62, 5.385, 15.825], [1.777, 0.646, 14.641], [3.578, 8.289, 15.794], [7.21, 9.379, 14.392], [1.0, 7.381, 14.115], [6.682, 6.811, 11.454], [5.726, 5.376, 17.641], [2.078, 3.455, 14.566], [5.956, 5.931, 15.112], [8.342, 2.204, 14.139], [7.582, 2.727, 11.767], [4.167, 2.82, 13.736], [9.562, 3.176, 11.082], [10.116, 2.17, 12.531], [5.547, 4.455, 12.755], [2.791, 4.238, 12.067], [1.506, 5.165, 13.723], [9.793, 10.505, 16.167]]}, "run_times": ["melt and quench of 2 cells with the learned potential PET-MAD, 64 runs (168 atoms): 3,967 to 7,503 s each on 4 vCPUs (AMD EPYC).", "r²SCAN relaxation, 128 runs (168 atoms): 435 to 2,648 s each on 16 vCPUs (AMD EPYC, Intel Xeon).", "HSE06 single point, 4 runs (168 atoms): 721 to 2,052 s each on 16 vCPUs (AMD EPYC, Intel Xeon)."]}